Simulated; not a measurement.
{"material": "Fm-3m PrH₂(111) on Fd-3m YRh₂(111)", "family": "joints between two conductors", "design": {"substrate": "YRh2", "film": "PrH2", "fit": 1}, "method": "One abrupt interface between two stoichiometric slabs in vacuum, at 0 K, with the film strained to the substrate. Indices are on the axes of each space group's standard setting. Each crystal was relaxed beforehand in r²SCAN+rVV10 in VASP. The learned potential PET-MAD ranked its faces and endings, and with D3 chose the arrangement, and but for magnetic metals and some other magnets set the film's thinning and inner displacements and each slab's far face, which DFT holds as they are. r²SCAN+rVV10 in our DFT code (PAW, 480 eV, dipole correction) relaxed up to 6 Å on each side of the interface, and the same atoms of each slab alone, for up to three pairs of endings. The values are those of the pair with the highest work of separation less the cost of its two cuts, which is the potential's less what the bare slabs gain in DFT.", "check_against_measurements": {"summary": "The works were compared with published values for 30 pairs. The 6 pairs of solid elements, whose values rest on estimated surface energies, were 0.27 J/m² off (root mean square), but the 24 of a metal on a carbide, nitride or boride, mostly measured as liquid drops and then raised by 28% (the median by which the solid metals' calculated surface energies exceed their liquids' measured surface tensions), were 1.3 J/m² too high on average, and their differences hardly beat predicting none (1.15 against 1.26 J/m²). The work functions of 41 faces, nearly all of elements, were 0.31 eV off, and 0.11 eV too low on average. Works between other compounds, and the distance, are unchecked. About a fifth of the library was added after this comparison: most of its magnets, ordered alloys and semimetals, every crystal of over 24 atoms, and those with Pr, Nd or a noble gas.", "properties": {"work of separation": {"bar": "missed, with an error in a change of 1.18 J/m², against a bar of 0.45 and 1.44 for predicting no change", "least_change_taken_as_resolved": "1.45 J/m²"}, "contact potential": {"bar": "missed, with an error in a change of 0.41 eV, against a bar of 0.30 and 0.82 for predicting no change", "least_change_taken_as_resolved": "0.45 eV"}}}, "warnings": ["The 4f electrons of Pr are held in the core, as for a trivalent atom, by pslibrary's PAW files with an added f projector that was set by agreement with VASP.", "Nothing tests how far the two crystals would react in time, or whether this interface could be grown. Other faces, endings or oxygen contents can give very different values."], "substrate": {"formula": "YRh2", "space_group": "Fd-3m", "lattice_lengths_A": [7.482, 7.482, 7.482], "face": "(111)", "cells_in_the_ending": 1, "outer_planes_before_relaxing": "Rh, Y at 0.5 Å, Rh₃ at 2.2 Å", "on_the_relaxed_bare_face": "each element's outermost atom lies at a depth of 0.0 Å for Rh and 0.4 Å for Y", "bare_work_function_eV": 3.38}, "film": {"formula": "PrH2", "space_group": "Fm-3m", "lattice_lengths_A": [5.542, 5.542, 5.542], "face": "(111)", "cells_in_the_ending": 1, "outer_planes_before_relaxing": "H, Pr at 0.8 Å, H at 1.6 Å", "on_the_relaxed_bare_face": "each element's outermost atom lies at a depth of 0.0 Å for H and 0.9 Å for Pr", "note": "The lattice lengths are the unstrained crystal's, and the bare levels the strained film's.", "bare_work_function_eV": 2.8}, "fit": "7 cells of PrH₂(111) on 4 of YRh₂(111), with [12-3] along [10-1], in 97.0 Å² and 156 atoms; the film is strained by +2.1% and +2.1% in the plane and −0.6% along its normal", "values": {"work_of_separation_J_per_m2": 2.07, "shortest_distance_across_A": 1.69, "contact_potential_eV": -0.58}, "standard_errors": {}, "definitions": {"work_of_separation_J_per_m2": "The energy to part the interface into two relaxed slabs, with the film still strained.", "shortest_distance_across_A": "The shortest distance between an atom of the substrate and one of the film.", "contact_potential_eV": "The film's work function less the substrate's, on the bare faces that join."}, "search": ["the learned potential PET-MAD, with D3's dispersion, relaxed 48 placings of 3 pairs of endings, and has a work of separation of 2.21 J/m² for this one", "YRh₂ ends, before relaxing and in one cell of its face, in Rh, Y at 0.5 Å, Rh₃ at 2.2 Å", "PrH₂ ends, before relaxing and in one cell of its face, in H, Pr at 0.8 Å, H at 1.6 Å", "the potential has no spin, and was given La in place of Pr"], "other_endings": ["in the same DFT with YRh₂ ending in Y, Rh at 0.5 Å, Y at 1.1 Å, Rh₃ at 2.7 Å, which ranks 0.37 J/m² behind: contact potential −0.85 eV and work of separation 1.78 J/m², with a bare work function of 3.65 eV for YRh₂ and H–Rh nearest across (its joined cell's furthest atom, of H, moved 0.47 Å)", "in the same DFT with YRh₂ ending in Y, Rh₃ at 1.6 Å, which ranks 1.20 J/m² behind: contact potential +0.37 eV and work of separation 0.87 J/m², with a bare work function of 2.43 eV for YRh₂ and H–Y nearest across (its joined cell's furthest atom, of H, moved 0.82 Å)"], "bonding": "shortest distance across 1.69 Å (H–Rh, the film's atom first); contacts within 1.17 times their covalent radii and 0.7 Å of both atoms' shortest: H–Rh 4.1 per nm² at 1.69–1.77 Å, H–Y 3.1 per nm² at 2.22–2.45 Å", "structure": {"cell_A": [[10.581, 0.0, 0.0], [-5.29, 9.163, 0.0], [0.0, 0.0, 38.4]], "symbols": "Y Rh Rh Rh Y Rh Y Rh Rh Rh Y Rh Y Rh Rh Rh Y Rh Y Rh Rh Rh Y Rh Y Rh Rh Rh Y Rh Y Rh Rh Rh Y Rh Y Rh Rh Rh Y Rh Y Rh Rh Rh Y Rh Y Rh Rh Rh Y Rh Y Rh Rh Rh Y Rh Y Rh Rh Rh Y Rh Y Rh Rh Rh Y Rh H Pr H H Pr H H Pr H H Pr H H Pr H H Pr H H Pr H H Pr H H Pr H H Pr H H Pr H H Pr H H Pr H H Pr H H Pr H H Pr H H Pr H H Pr H H Pr H H Pr H H Pr H H Pr H H Pr H H Pr H H Pr H H Pr H H Pr H H Pr H", "substrate_atoms": 72, "positions_from_the_learned_potential_A": [[0.02, 3.05, 6.71], [4.0, 0.75, 8.11], [1.31, 0.74, 8.1], [2.65, 3.08, 8.1], [0.0, 3.06, 9.84], [2.65, 1.53, 10.18], [10.58, 0.0, 10.79], [1.32, 2.29, 12.41], [-1.32, 2.29, 12.41], [2.65, 0.0, 12.41], [5.3, 9.15, 14.07], [0.03, 3.0, 14.58], [2.64, 1.52, 15.07], [-1.3, 3.8, 16.67], [1.32, 3.86, 16.7], [-0.01, 1.5, 16.78], [2.35, 1.6, 18.26], [-2.37, 4.64, 19.02], [-2.63, 7.64, 6.71], [1.35, 5.33, 8.11], [-1.34, 5.33, 8.1], [0.01, 7.66, 8.1], [-2.64, 7.64, 9.84], [-0.0, 6.11, 10.18], [7.94, 4.58, 10.79], [-1.32, 6.87, 12.41], [-3.97, 6.87, 12.41], [0.0, 4.58, 12.41], [7.93, 4.58, 14.06], [-2.64, 7.63, 14.56], [0.0, 6.11, 15.01], [-3.96, 8.36, 16.7], [-1.32, 8.41, 16.69], [-2.62, 6.09, 16.69], [0.11, 6.3, 18.15], [5.33, 8.86, 19.02], [5.31, 3.05, 6.71], [9.29, 0.75, 8.11], [6.6, 0.74, 8.1], [7.94, 3.08, 8.1], [5.29, 3.06, 9.84], [7.94, 1.53, 10.18], [5.29, 0.0, 10.79], [6.61, 2.29, 12.41], [3.97, 2.29, 12.41], [7.94, 0.0, 12.41], [5.29, 0.02, 14.07], [5.3, 3.09, 14.61], [7.94, 1.53, 15.04], [3.93, 3.79, 16.82], [6.66, 3.77, 16.79], [5.26, 1.54, 16.73], [7.99, 1.51, 18.22], [2.6, 4.86, 19.02], [2.66, 7.64, 6.71], [6.64, 5.33, 8.11], [3.95, 5.33, 8.1], [5.3, 7.66, 8.1], [2.65, 7.64, 9.84], [5.29, 6.11, 10.18], [2.64, 4.58, 10.79], [3.97, 6.87, 12.41], [1.32, 6.87, 12.41], [5.29, 4.58, 12.41], [2.66, 4.57, 14.06], [2.61, 7.67, 14.57], [5.3, 6.1, 15.07], [1.35, 8.46, 16.78], [3.99, 8.38, 16.68], [2.68, 6.11, 16.64], [5.42, 5.78, 18.27], [5.13, 0.08, 19.03], [-0.99, 3.18, 31.69], [-2.5, 7.54, 30.8], [-1.75, 5.36, 30.08], [-2.5, 7.55, 28.45], [-1.74, 5.36, 27.61], [-0.99, 3.18, 26.79], [-1.74, 5.36, 25.14], [-0.98, 3.16, 24.37], [-2.49, 7.56, 23.34], [-1.05, 3.13, 21.96], [0.59, 4.67, 21.11], [-1.27, 5.66, 19.9], [6.57, 5.8, 31.69], [-0.23, 1.0, 30.8], [5.81, 7.97, 30.08], [-0.23, 1.0, 28.45], [5.82, 7.98, 27.61], [6.57, 5.8, 26.79], [5.81, 8.01, 25.15], [6.58, 5.83, 24.33], [-0.23, 0.97, 23.58], [6.54, 5.94, 21.9], [-2.52, 7.58, 20.71], [5.79, 7.41, 19.88], [5.82, 1.87, 31.69], [4.31, 6.23, 30.8], [5.06, 4.05, 30.08], [4.3, 6.24, 28.45], [5.06, 4.05, 27.61], [5.82, 1.87, 26.79], [5.09, 4.07, 25.17], [5.83, 1.88, 24.35], [4.28, 6.25, 23.64], [5.87, 1.82, 21.93], [7.26, 3.71, 21.04], [5.07, 4.37, 20.28], [3.55, 8.41, 31.69], [7.33, 3.61, 30.8], [8.08, 1.43, 30.08], [7.33, 3.62, 28.45], [8.08, 1.44, 27.61], [3.55, 8.42, 26.79], [8.07, 1.45, 25.16], [3.52, 8.43, 24.38], [7.35, 3.65, 23.58], [3.5, 8.5, 21.97], [-0.2, 1.0, 21.03], [8.04, 1.45, 20.43], [2.79, 4.49, 31.69], [1.28, 8.85, 30.8], [2.03, 6.67, 30.08], [1.28, 8.85, 28.45], [2.04, 6.67, 27.61], [2.79, 4.49, 26.79], [2.0, 6.68, 25.17], [2.79, 4.48, 24.41], [1.24, 8.86, 23.53], [2.79, 4.49, 22.07], [4.13, 6.3, 21.25], [1.98, 6.26, 19.97], [2.04, 0.56, 31.69], [0.53, 4.92, 30.8], [1.28, 2.74, 30.08], [0.53, 4.93, 28.45], [1.28, 2.74, 27.61], [2.04, 0.56, 26.79], [1.28, 2.71, 25.16], [2.06, 0.55, 24.3], [0.53, 4.89, 23.56], [2.15, 0.55, 21.87], [3.72, 2.52, 21.1], [1.5, 2.56, 20.27], [-0.23, 7.1, 31.69], [3.55, 2.3, 30.8], [4.3, 0.12, 30.08], [3.55, 2.31, 28.45], [4.3, 0.13, 27.61], [-0.23, 7.11, 26.79], [4.31, 0.12, 25.14], [-0.25, 7.09, 24.29], [3.58, 2.32, 23.52], [-0.3, 6.99, 21.84], [1.23, 8.76, 20.96], [3.64, 0.49, 19.84]], "relaxed_positions_A": [[0.02, 3.05, 6.71], [4.0, 0.75, 8.11], [1.31, 0.74, 8.1], [2.65, 3.08, 8.1], [0.0, 3.06, 9.84], [2.65, 1.53, 10.18], [10.58, 0.0, 10.79], [1.32, 2.29, 12.41], [-1.32, 2.29, 12.41], [2.65, 0.0, 12.41], [5.3, 9.15, 14.05], [0.03, 3.03, 14.56], [2.65, 1.53, 15.12], [-1.3, 3.78, 16.66], [1.32, 3.82, 16.71], [-0.02, 1.49, 16.76], [2.28, 1.54, 18.35], [-2.27, 4.73, 18.9], [-2.63, 7.64, 6.71], [1.35, 5.33, 8.11], [-1.34, 5.33, 8.1], [0.01, 7.66, 8.1], [-2.64, 7.64, 9.84], [-0.0, 6.11, 10.18], [7.94, 4.58, 10.79], [-1.32, 6.87, 12.41], [-3.97, 6.87, 12.41], [0.0, 4.58, 12.41], [7.93, 4.57, 14.04], [-2.64, 7.64, 14.52], [0.01, 6.1, 15.05], [-3.96, 8.35, 16.65], [-1.34, 8.42, 16.64], [-2.61, 6.1, 16.63], [0.08, 6.35, 18.24], [5.32, 8.72, 18.89], [5.31, 3.05, 6.71], [9.29, 0.75, 8.11], [6.6, 0.74, 8.1], [7.94, 3.08, 8.1], [5.29, 3.06, 9.84], [7.94, 1.53, 10.18], [5.29, 0.0, 10.79], [6.61, 2.29, 12.41], [3.97, 2.29, 12.41], [7.94, 0.0, 12.41], [5.29, 0.02, 14.05], [5.28, 3.09, 14.59], [7.94, 1.52, 15.08], [3.95, 3.8, 16.83], [6.66, 3.78, 16.76], [5.27, 1.54, 16.69], [7.99, 1.5, 18.28], [2.59, 4.91, 18.95], [2.66, 7.64, 6.71], [6.64, 5.33, 8.11], [3.95, 5.33, 8.1], [5.3, 7.66, 8.1], [2.65, 7.64, 9.84], [5.29, 6.11, 10.18], [2.64, 4.58, 10.79], [3.97, 6.87, 12.41], [1.32, 6.87, 12.41], [5.29, 4.58, 12.41], [2.66, 4.58, 14.06], [2.62, 7.65, 14.54], [5.29, 6.1, 15.13], [1.33, 8.45, 16.76], [3.96, 8.38, 16.65], [2.64, 6.12, 16.64], [5.51, 5.72, 18.37], [5.03, 0.1, 18.9], [-0.99, 3.16, 31.57], [-2.5, 7.52, 30.68], [-1.75, 5.34, 29.96], [-2.51, 7.53, 28.33], [-1.75, 5.34, 27.49], [-0.99, 3.16, 26.66], [-1.75, 5.33, 25.08], [-1.0, 3.14, 24.32], [-2.5, 7.51, 23.37], [-1.04, 3.08, 21.93], [0.59, 4.63, 21.18], [-1.55, 5.38, 20.29], [6.56, 5.78, 31.57], [-0.24, 0.98, 30.68], [5.8, 7.95, 29.96], [-0.24, 0.98, 28.33], [5.81, 7.96, 27.49], [6.56, 5.78, 26.66], [5.81, 7.96, 25.09], [6.57, 5.8, 24.28], [-0.25, 0.94, 23.6], [6.52, 5.87, 21.88], [-2.51, 7.54, 20.9], [5.73, 7.71, 20.19], [5.81, 1.85, 31.57], [4.3, 6.21, 30.68], [5.05, 4.03, 29.96], [4.3, 6.22, 28.33], [5.05, 4.03, 27.49], [5.81, 1.85, 26.66], [5.07, 4.03, 25.11], [5.8, 1.83, 24.31], [4.27, 6.21, 23.63], [5.84, 1.81, 21.9], [7.28, 3.66, 21.19], [5.16, 4.32, 20.34], [3.54, 8.39, 31.57], [7.32, 3.59, 30.68], [8.07, 1.41, 29.96], [7.32, 3.6, 28.33], [8.08, 1.42, 27.49], [3.54, 8.4, 26.66], [8.07, 1.4, 25.09], [3.52, 8.38, 24.32], [7.34, 3.6, 23.59], [3.48, 8.42, 21.93], [-0.22, 0.95, 21.19], [8.04, 1.43, 20.5], [2.78, 4.47, 31.57], [1.28, 8.83, 30.68], [2.03, 6.65, 29.96], [1.27, 8.83, 28.33], [2.03, 6.65, 27.49], [2.79, 4.47, 26.66], [2.0, 6.63, 25.1], [2.78, 4.44, 24.35], [1.24, 8.83, 23.54], [2.77, 4.47, 22.04], [4.14, 6.23, 21.3], [1.95, 6.23, 19.95], [2.03, 0.54, 31.57], [0.52, 4.9, 30.68], [1.27, 2.72, 29.96], [0.52, 4.91, 28.33], [1.27, 2.72, 27.49], [2.03, 0.54, 26.66], [1.28, 2.69, 25.1], [2.05, 0.51, 24.25], [0.52, 4.86, 23.55], [2.1, 0.53, 21.86], [3.68, 2.51, 21.18], [1.46, 2.44, 20.34], [-0.24, 7.08, 31.57], [3.54, 2.28, 30.68], [4.29, 0.1, 29.96], [3.54, 2.29, 28.33], [4.3, 0.11, 27.49], [-0.24, 7.09, 26.66], [4.3, 0.08, 25.07], [-0.25, 7.05, 24.23], [3.56, 2.29, 23.52], [-0.25, 6.97, 21.78], [1.24, 8.79, 21.1], [3.81, 0.41, 20.02]], "largest_force_eV_per_A": 0.048}, "run_times": ["structure search with the learned potential PET-MAD and D3 (156 atoms): 356 s on 16 vCPUs (AMD EPYC).", "r²SCAN+rVV10 relaxation of a slab in our DFT code, 3 runs (72 to 156 atoms): 364 to 4,113 s each on 16 vCPUs (AMD EPYC, Intel Xeon).", "r²SCAN+rVV10 single point of a slab in our DFT code, 3 runs (72 to 156 atoms): 281 to 4,268 s each on 16 vCPUs (AMD EPYC, Intel Xeon).", "r²SCAN+rVV10 relaxation of a slab in our DFT code, 4 runs (72 to 156 atoms): 64 to 580 s each on 16 vCPUs (AMD EPYC, Intel Xeon).", "r²SCAN+rVV10 single point of a slab in our DFT code, 4 runs (72 to 156 atoms): 30 to 508 s each on 16 vCPUs (AMD EPYC, Intel Xeon)."]}